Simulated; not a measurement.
{"formula": "BeGeN2", "space_group": "Pna2_1", "property": "point defect", "of": {"defect": "Cr on Ge's site"}, "method": {"name": "r²SCAN supercell at one k-point, searched from several starting structures in PBEsol, relaxed in VASP, given its energies by single points in our DFT code, corrected for its size, and set against HSE06's band edges", "program": "VASP 6.6.1 for the supercells' structures, with our DFT code for their energies, our DFT code for the band edges and the permittivity, and pydefect 0.10.1 for the correction", "known_error": "Twenty-nine levels of Ti to Cu, nearly all in tetrahedral semiconductors, were 0.2 eV from measured ones on average, but both in gaps of over 3.5 eV were 0.8 too high; formation energies were 0.5 eV off for Schottky and Frenkel pairs, nearly all in halides, and a like calculation of neutral oxygen vacancies was 0.8 eV off. All those tests but the oxygen vacancies' had VASP's energies for the supercells, and not our DFT code's. The cells weren't relaxed again in our DFT code, which would usually change the energies only slightly. A capture's relaxation and emission peak are more sensitive to that."}, "notes": ["Charges from +2 to −4 were calculated, in a supercell of 128 atoms whose images lie 11.3 Å apart. There, at one mean-value k-point, away from Γ, VASP relaxed 39 defect structures with PBEsol, and then, with r²SCAN, the best at each charge that the defect held. A relaxation stops, often at its first step in the second functional, once it is predicted to gain under 4 meV more in the first or 8 meV in the second, and that gain is counted. One that runs out of steps may have up to 50 meV left. The size correction (after Kumagai and Oba) uses a static permittivity of 8.6 to 9.8 by axis.", "The remaining notes are on the crystal's structure and ground state.", "The gap in r²SCAN is typically 20 to 30% too narrow, by our tests."], "caution": "Some of these results are doubtful; see the notes after them.", "values": {"host_band_gap_eV": 5.03, "stable_charges": [2, 1, 0, -1, -2], "transition_levels": [{"charges": "+2/+1", "above_valence_band_eV": 0.56, "below_conduction_band_eV": 4.47}, {"charges": "+1/0", "above_valence_band_eV": 1.2, "below_conduction_band_eV": 3.83}, {"charges": "0/-1", "above_valence_band_eV": 3.42, "below_conduction_band_eV": 1.61}, {"charges": "-1/-2", "above_valence_band_eV": 4.44, "below_conduction_band_eV": 0.58}], "formation_energy_with_fermi_level_at_valence_band_top_eV": {"+2": -0.54, "+1": 0.02, "0": 1.23, "-1": 4.64, "-2": 9.09, "-3": 14.46}, "formation_energy_with_fermi_level_in_mid_gap_eV": 1.23, "growth_for_these_energies": {"chemical_potentials_from_elements_at_0_K_eV": {"Cr": -0.95, "Ge": 0.0}, "in_equilibrium_with": ["elemental Ge", "solid Be₃N₂ from the Materials Project", "solid CrN from the Materials Project"]}, "unpaired_electrons": {"+2": 0, "+1": 1, "0": 2, "-1": 3, "-2": 4}, "capture_of_a_carrier": {"charge_before": -1, "captures": "hole", "zero_phonon_line_eV": 3.42, "relaxation_energy_eV": 0.73, "mean_phonon_energy_meV": 84, "huang_rhys_factor": 8.7, "classical_barrier_to_nonradiative_capture_eV": 2.47, "emission_peak_if_radiative_eV": 2.69, "emission_width_at_300_K_eV": 0.61}}, "structure": {"cell": {"a": 5.144, "b": 5.906, "c": 4.838}, "sites": [["Be", "4a", 0.0803, 0.1251, 0], ["Ge", "4a", 0.09, 0.6246, -0.0002], ["N", "4a", 0.0739, 0.1171, 0.366], ["N", "4a", 0.0892, 0.6326, 0.3856]], "relaxed_in": "r²SCAN", "starting_structure": "a calculated one from the Materials Project"}, "ground_state": {"method": "r²SCAN", "program": "our DFT code", "energy_above_hull_meV_per_atom": 0, "magnetic_order": "none"}, "notes_on_the_results": {"notes": ["Aligned by the mean electrostatic potential, HSE06's valence-band top lies 0.60 eV below r²SCAN's, and its conduction-band bottom 0.24 eV above r²SCAN's, whose gap is 4.18 eV with the supercell's settings. Unless it is said below, a deep level stays put while those edges move, so its depth changes by that edge's shift.", "The formation energies and levels are from single points in our DFT code with r²SCAN, at the same k-point, on the structures that VASP relaxed: the perfect cell's and the defect's at charges of +2, +1, 0, −1, −2, −3 and −4. The elements' energies are our DFT code's too, as the chemical potentials are. The structures, the spins, the orbitals that decide which states count and the relaxation that follows a capture are VASP's. So are r²SCAN's own gap and band edges above.", "At a charge of +2, it has 4 N at 1.75 Å, where Ge had 4 N at 1.86 Å. At a charge of +1, with one unpaired electron and 82% of the atoms' spin on one Cr, it has 4 N at 1.80 Å, where Ge had 4 N at 1.86 Å. At a charge of 0, with two unpaired electrons and 90% of the atoms' spin on one Cr, it has 4 N at 1.85 to 1.88 Å, where Ge had 4 N at 1.86 Å. At a charge of −1, with three unpaired electrons and 93% of the atoms' spin on one Cr, it has 4 N at 1.92 to 1.97 Å, where Ge had 4 N at 1.86 Å. At a charge of −2, with four unpaired electrons and 91% of the atoms' spin on one Cr, it has 4 N at 1.99 to 2.10 Å, where Ge had 4 N at 1.86 Å.", "By these energies the crystal can't form from N₂ at 1000 K and 1 bar (−1.03 eV for N), so the growth that needs the least of that gas is taken, whether or not it is the best.", "At a charge of −1 the defect can capture a hole from the valence-band top, which frees 3.42 eV. The atoms then move, by 1.1 amu^½ Å in mass-weighted distance, and give 0.73 eV to phonons, so the emission peaks at 2.69 eV. Of that relaxation, 0.17 eV is the correction for the cell's size, mostly for the ions' polarisation beyond it. The motion and its forces are only those within the cell. By the forces that set off that motion, the phonons' mean energy is 84 meV, and so the Huang–Rhys factor is 8.7. That makes the band 0.59 eV wide at half its height in the cold, and 0.61 eV at 300 K. The two states' parabolas cross 2.5 eV up, which is the classical barrier to capture without light. Any error in HSE06's gap passes into these energies. Stiff modes rule the phonons' mean energy, so the Huang–Rhys factor is a lower bound. This isn't the light of a transition within Cr's own d or f shells, which wasn't calculated. In our tests in GaN, this method's emission peaks were 0.15 to 0.9 eV too low.", "At a charge of 0 at least one starting structure didn't settle, or rearranged the whole cell, and is left out. Where Cr has a partly filled d or f shell, its levels are less sure, since r²SCAN misplaces such a shell.", "With the Fermi level at the valence-band top, the formation energy is 20.58 eV at a charge of −4. By these runs that charge is never stable, and in a larger cell the defect may not keep it.", "With the Fermi level less than 0.27 eV above the valence-band top, or less than 0.48 eV below the conduction-band bottom, its energy is below zero, so it would form until it had pushed the Fermi level back.", "The size correction reaches 1.7 eV, so the energy at a charge of −3 is less sure. The level (+2/+1) lies inside r²SCAN's own valence band, and would leave the gap if it moved with that edge to HSE06's. Only the nearest neighbours are listed, so longer bonds may be left out. HSE06 often makes so wide a gap too narrow, by a few tenths of an eV or, in the widest, by over 2 eV, so levels may lie further from one edge or both than is given, and one just inside the true gap may be missed. The edges' error also passes into the formation energies of charged states, and of those with a shallow or localised carrier."]}, "run_times": {"this_property": ["Our DFT code, r²SCAN single point, 9 runs: from 6 s (16 atoms, 72 k-points) to 2.8 min (128 atoms, 1 k-point, spin-polarised, charged cell) on 4 vCPUs, summing to 12 min.", "Our DFT code, HSE06 single point (16 atoms, 36 k-points): 20 s on 16 vCPUs (AMD EPYC).", "Our DFT code, r²SCAN single point with band energies (16 atoms, 128 k-points, bands at 4 k-points): 9 s on 4 vCPUs (AMD EPYC).", "Our DFT code, r²SCAN DFPT Γ-point phonons, permittivity and Born charges with their ground state (16 atoms, 72 k-points, further k-points of its own for the field's response): 29 s on 16 vCPUs (AMD EPYC).", "pydefect, finite-size charge corrections, 35 runs: 2 to 4 s each on 4 vCPUs, summing to 93 s.", "Its runs, timed or not, include those on the perfect crystal, and any on an element, but not those behind its hull of competing phases."]}}